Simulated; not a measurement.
{"formula": "Ta4MoC4", "space_group": "I4/m", "property": "Bader charges", "method": {"name": "r²SCAN, with Bader's analysis of the density", "program": "our DFT code", "known_error": "In our tests on over 100 crystals, our DFT code's and VASP's mean charges of an element differed by 0.01 e in the median, and by about 0.3 e at most, in perchlorates, where our DFT code's match a calculation with all the electrons."}, "notes": ["A Bader charge is not an oxidation state: in a salt it's usually smaller, and in an alloy it also counts how the atoms share the space.", "Our own script averages the atoms' charges, and gives any maximum of the density on a bond between two like atoms of a non-metal or metalloid to those atoms.", "Electrons between the atoms, as in an electride, count as an atom's unless the density has a maximum there.", "The values leave out spin–orbit coupling."], "values": {"mean_charges_e": {"Ta": 1.78, "Mo": 0.67, "C": -1.95}, "mean_basin_volumes_Å3": {"Ta": 11.9, "Mo": 15.5, "C": 11.0}}, "structure": {"cell": {"a": 6.94, "c": 4.446}, "sites": [["Ta", "8h", 0.1938, 0.3929, 0], ["Mo", "2a", 0, 0, 0], ["C", "8h", 0.0986, 0.6996, 0]], "relaxed_in": "r²SCAN", "starting_structure": "a calculated one from the Alexandria database"}, "ground_state": {"method": "r²SCAN", "program": "our DFT code", "energy_above_hull_meV_per_atom": 0, "magnetic_order": "none"}, "run_times": {"this_property": ["Our DFT code, r²SCAN single point with Bader charges (9 atoms, 864 k-points): 26 s on 4 vCPUs (AMD EPYC)."]}}